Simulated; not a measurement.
{"formula": "TiO2", "space_group": "I4_1/amd", "property": "a dopant's or impurity's charge states, levels and formation energy", "of": {"defect": "K on Ti's site"}, "series": ["Guests on Ti's site in TiO2 (I4_1/amd)", "K on Ti's site in different crystals"], "results": {"r²SCAN": {"method": {"name": "r²SCAN supercell at one k-point, searched from several starting structures in PBEsol, corrected for its size, and set against HSE06's band edges", "program": "VASP 6.6.1 for the supercells and the alignment of the band edges, and our DFT code for the host's permittivities, gap in HSE06 and competing phases, with our own scripts for the search, the relaxations and the size correction", "known_error": "As it's run here, against 16 measured levels of s and p elements on a site (12 in Si or Ge), this method was 0.09 eV off on average, or 7% of the gap (34% at worst), where guessing mid-gap is 31% off. That passed our mark. It gave no value for 2 more. The tests of the method as it's run here weren't blind: the calculation, and our rules for which values count, were refined after results on those cases had been seen, though nothing was fitted to them. Formation energies were checked only for 8 interstitial 3d metals in Si, and were 0.43 eV (16%) from measured ones on average, and mostly too low.", "formation_energies": "They are VASP's, and aren't shifted to our DFT code's, since no repeat in that code gave one. Only one of the host's elements is set by our DFT code's formation energy of the host. VASP's PAW files here are lighter, and on 247 binary compounds such files' formation energies differed from our DFT code's by 2% on average, but by up to 0.6 eV an ion in oxides."}, "values": {"stable_charges": null, "transition_levels": null, "formation_energy_with_fermi_level_at_valence_band_top_eV": null, "formation_energy_with_fermi_level_in_mid_gap_eV": null}}, "HSE06": {"method": {"name": "HSE06 supercell at one k-point, with the atoms relaxed from where r²SCAN left them after a search in PBEsol, and also from where the other hybrid did, and corrected for its size", "program": "Our DFT code, after the semilocal runs in VASP 6.6.1, with our own scripts for the search, the relaxations and the size correction", "known_error": "As it's run here, against 18 measured levels of s and p elements on a site (13 in Si or Ge), this method was 0.08 eV off on average, or 9% of the gap (36% at worst), and mostly too high, where guessing mid-gap is 32% off. That passed our mark. The tests of the method as it's run here weren't blind: the calculation, and our rules for which values count, were refined after results on those cases had been seen, though nothing was fitted to them."}, "values": {"stable_charges": null, "transition_levels": null}}, "DD-RSH-CAM": {"method": {"name": "DD-RSH-CAM supercell at one k-point, with the atoms relaxed from where r²SCAN left them after a search in PBEsol, and also from where the other hybrid did, and corrected for its size", "program": "Our DFT code, after the semilocal runs in VASP 6.6.1, with our own scripts for the search, the relaxations and the size correction", "known_error": "As it's run here, against 16 measured levels of s and p elements on a site (13 in Si or Ge), this method was 0.10 eV off on average, or 10% of the gap (42% at worst), and mostly too high, where guessing mid-gap is 31% off. That passed our mark. It gave no value for 2 more. The tests of the method as it's run here weren't blind: the calculation, and our rules for which values count, were refined after results on those cases had been seen, though nothing was fitted to them."}, "values": {"stable_charges": null, "transition_levels": null}}}, "explaining_quantities": {"about": "These are for the first supercell, and the charges that came out stable, except those whose energy is only an estimate. Each functional relaxes from the last one's structure, and stops once it's predicted to gain under 8 meV more (16 in r²SCAN, after its first step), so distances may be a few hundredths of an Å off its own minimum, or still the last one's. One k-point can split bonds that should be equal, by as much as 6% for a soft centre in a narrow gap, and so a splitting of that size doesn't show a real distortion. A guest's move off its site may be false too. Orbitals are Kohn–Sham ones at the supercell's one k-point, which misses the band edges, and count from that functional's own valence-band top with no correction for the cell's charge, so they aren't transition levels. The nearest atoms needn't all be bonded.", "host_band_edges_on_r²SCAN's_structure_with_the_mean_potentials_aligned": {"r²SCAN": {"valence_band_top_eV": 0.0, "conduction_band_bottom_eV": 2.51}, "HSE06": {"valence_band_top_eV": -0.63, "conduction_band_bottom_eV": 3.0}}, "r²SCAN": {"moments_and_shares": "within VASP's atomic spheres", "nearest_atoms_of_the_replaced_atom_Å": {"O": [1.93, 1.93, 1.93, 1.93, 1.99, 1.99]}, "by_charge": {"+3": {"is_settled": false, "nearest_atoms_Å": {"O": [2.5, 2.51, 2.59, 2.62, 2.78, 2.84, 2.91, 3.02, 3.07], "Ti": [3.04, 3.06]}, "guest_off_its_site_Å": 1.38, "largest_move_of_a_host_atom_Å": 1.37, "the_cell's_moment_μB": 0, "highest_filled_orbital": {"eV": 0.5, "percent_on_the_guest": 1}, "lowest_empty_orbital": {"eV": 2.51, "percent_on_the_guest": 1}}, "+2": {"is_settled": false, "nearest_atoms_Å": {"O": [2.48, 2.5, 2.52, 2.65, 2.74, 2.79, 2.93, 3.01, 3.04], "Ti": [3.06, 3.07, 3.08]}, "guest_off_its_site_Å": 1.39, "largest_move_of_a_host_atom_Å": 1.44, "the_cell's_moment_μB": 1, "moment_on_the_guest_μB": 0.01, "highest_filled_orbital": {"eV": 0.73, "percent_on_the_guest": 1}, "lowest_empty_orbital": {"eV": 2.12, "percent_on_the_guest": 2}}, "-1": {"is_settled": false, "nearest_atoms_Å": {"O": [2.35, 2.4, 2.43, 2.51, 2.56], "Ti": [3.01]}, "guest_off_its_site_Å": 1.1, "largest_move_of_a_host_atom_Å": 1.47, "the_cell's_moment_μB": 0, "highest_filled_orbital": {"eV": 0.28, "percent_on_the_guest": 0}, "lowest_empty_orbital": {"eV": 3.03, "percent_on_the_guest": 0}}, "-3": {"is_settled": false, "no_atom_moved_in_this_functional": true, "nearest_atoms_Å": {"O": [2.21, 2.22, 2.22, 2.22, 2.42, 2.43]}, "guest_off_its_site_Å": 0.01, "largest_move_of_a_host_atom_Å": 0.44, "the_cell's_moment_μB": 0, "highest_filled_orbital": {"eV": -0.01, "percent_on_the_guest": 0}, "lowest_empty_orbital": {"eV": 3.01, "percent_on_the_guest": 0}}}}, "HSE06": {"moments_and_shares": "Hirshfeld's and Voronoi's, in our DFT code", "nearest_atoms_of_the_replaced_atom_Å": {"O": [1.94, 1.94, 1.93, 1.93, 1.98, 1.98]}, "by_charge": {"+3": {"is_settled": false, "nearest_atoms_Å": {"O": [2.49, 2.51, 2.58, 2.63, 2.85, 2.88, 2.93, 3.02], "Ti": [3.03, 3.07]}, "guest_off_its_site_Å": 1.3, "largest_move_of_a_host_atom_Å": 1.41, "the_cell's_moment_μB": 0, "highest_filled_orbital": {"eV": 0.54, "percent_on_the_guest": 0}, "lowest_empty_orbital": {"eV": 4.24, "percent_on_the_guest": 0}}, "+2": {"is_settled": false, "nearest_atoms_Å": {"O": [2.48, 2.5, 2.52, 2.68, 2.77, 2.81, 2.99, 3.04, 3.06], "Ti": [3.06, 3.09, 3.09]}, "guest_off_its_site_Å": 1.37, "largest_move_of_a_host_atom_Å": 1.44, "the_cell's_moment_μB": 1, "moment_on_the_guest_μB": 0.01, "highest_filled_orbital": {"eV": 0.75, "percent_on_the_guest": 1}, "lowest_empty_orbital": {"eV": 3.74, "percent_on_the_guest": 1}}, "-1": {"is_settled": false, "nearest_atoms_Å": {"O": [2.35, 2.4, 2.44, 2.5, 2.55], "Ti": [3.0]}, "guest_off_its_site_Å": 1.06, "largest_move_of_a_host_atom_Å": 1.46, "the_cell's_moment_μB": 0, "highest_filled_orbital": {"eV": 0.29, "percent_on_the_guest": 0}, "lowest_empty_orbital": {"eV": 4.23, "percent_on_the_guest": 0}}, "-3": {"is_settled": false, "nearest_atoms_Å": {"O": [2.23, 2.24, 2.24, 2.25, 2.43, 2.43]}, "guest_off_its_site_Å": 0.01, "largest_move_of_a_host_atom_Å": 0.45, "the_cell's_moment_μB": 0, "highest_filled_orbital": {"eV": -0.06, "percent_on_the_guest": 0}, "lowest_empty_orbital": {"eV": 4.19, "percent_on_the_guest": 0}}}}, "DD-RSH-CAM": {"moments_and_shares": "Hirshfeld's and Voronoi's, in our DFT code", "nearest_atoms_of_the_replaced_atom_Å": {"O": [1.94, 1.94, 1.94, 1.94, 1.96, 1.96]}, "by_charge": {"+3": {"is_settled": false, "nearest_atoms_Å": {"O": [2.47, 2.51, 2.56, 2.63, 2.82, 2.99, 3.01, 3.02], "Ti": [3.01, 3.07]}, "guest_off_its_site_Å": 1.22, "largest_move_of_a_host_atom_Å": 1.43, "the_cell's_moment_μB": 0, "highest_filled_orbital": {"eV": 0.42, "percent_on_the_guest": 0}, "lowest_empty_orbital": {"eV": 5.21, "percent_on_the_guest": 0}}, "+2": {"is_settled": false, "nearest_atoms_Å": {"O": [2.46, 2.47, 2.58, 2.68, 2.77, 2.88, 2.9, 3.04, 3.06], "Ti": [2.98, 3.05]}, "guest_off_its_site_Å": 1.48, "largest_move_of_a_host_atom_Å": 1.49, "the_cell's_moment_μB": 1, "moment_on_the_guest_μB": 0.01, "highest_filled_orbital": {"eV": 0.71, "percent_on_the_guest": 1}, "lowest_empty_orbital": {"eV": 5.06, "percent_on_the_guest": 1}}, "-1": {"is_settled": false, "nearest_atoms_Å": {"O": [2.34, 2.38, 2.46, 2.48, 2.52, 2.96]}, "largest_move_of_a_host_atom_Å": 1.42, "the_cell's_moment_μB": 0, "highest_filled_orbital": {"eV": 0.18, "percent_on_the_guest": 0}, "lowest_empty_orbital": {"eV": 5.21, "percent_on_the_guest": 0}}, "-3": {"is_settled": false, "nearest_atoms_Å": {"O": [2.24, 2.24, 2.25, 2.25, 2.41, 2.41]}, "guest_off_its_site_Å": 0.01, "largest_move_of_a_host_atom_Å": 0.45, "the_cell's_moment_μB": 0, "highest_filled_orbital": {"eV": -0.04, "percent_on_the_guest": 0}, "lowest_empty_orbital": {"eV": 5.18, "percent_on_the_guest": 0}}}}}, "structure": {"host": {"relaxed_in": "r²SCAN", "relaxed_by": "our DFT code", "origin_choice": 2, "cell": {"a": 3.778, "c": 9.58}, "sites": [["Ti", "4a", 0, 0.75, 0.125], ["O", "8e", 0, 0.25, 0.0823]], "starting_structure": "a measured one from the Crystallography Open Database"}, "defect_in_r²SCAN": {"supercell_vectors_Å": [[0.0, 0.0, 9.58], [-7.555, 7.555, 0.0], [-9.444, -1.889, 4.79]], "the_16_nearest_atoms_from_the_guest_by_charge_Å": {"+3, not settled": [["O", -1.84, 1.14, 1.26], ["O", 1.13, 0.69, -2.13], ["O", 1.07, 0.92, 2.18], ["O", 2.43, -0.99, -0.11], ["O", -2.59, -0.93, -0.42], ["O", -0.72, -2.72, 0.45], ["O", 1.07, 2.68, -0.33], ["O", 2.98, 0.12, 0.47], ["Ti", -0.63, 0.91, 2.83], ["Ti", 1.18, -1.05, -2.62], ["O", -0.81, -1.09, -2.75], ["O", -0.7, -1.01, 2.91], ["Ti", -3.09, 0.92, -0.18], ["Ti", 1.05, -3.14, 0.13], ["O", 1.08, -2.78, -1.72], ["Ti", 1.03, 2.55, -2.16]], "+2, not settled": [["O", 2.34, -0.83, -0.1], ["O", -1.82, 0.97, 1.42], ["O", 1.23, 0.57, -2.12], ["O", 1.16, 0.74, 2.26], ["O", -2.49, -1.1, -0.33], ["O", 1.17, 2.52, -0.25], ["O", -0.57, -2.82, 0.56], ["O", -0.69, -1.25, -2.65], ["O", 3.0, 0.15, 0.48], ["Ti", -0.54, 0.72, 2.93], ["Ti", -2.98, 0.73, -0.11], ["Ti", 1.35, -1.19, -2.5], ["O", -0.57, -1.2, 3.02], ["Ti", 1.16, 2.42, -2.09], ["O", -2.75, 0.7, -1.98], ["Ti", 1.27, -3.29, 0.23]], "-1, not settled": [["O", -1.85, 1.38, 0.45], ["O", 2.13, 1.04, 0.4], ["O", 0.33, -1.95, -1.4], ["O", 0.16, 1.1, 2.26], ["O", 0.24, 1.01, -2.34], ["Ti", 0.19, -0.68, -2.93], ["O", 0.21, 2.97, -0.54], ["O", -1.61, -2.59, 0.37], ["Ti", 0.21, -3.07, 0.18], ["Ti", -1.7, 1.2, 2.31], ["Ti", 1.97, 1.07, 2.24], ["O", -1.72, -0.77, 2.66], ["O", 2.06, -2.67, 0.4], ["O", 0.21, -2.82, 2.04], ["O", 2.11, -0.83, 2.66], ["O", -1.69, -0.77, -3.0]], "-3, not settled": [["O", 2.11, -0.04, 0.65], ["O", 0.03, -2.12, -0.64], ["O", -0.16, 2.12, -0.64], ["O", -2.12, 0.06, 0.64], ["O", -0.02, -0.01, -2.42], ["O", -0.01, 0.0, 2.43], ["Ti", -0.03, 1.84, -2.47], ["Ti", 1.84, -0.02, 2.48], ["Ti", 0.0, -1.87, -2.47], ["Ti", -1.87, 0.01, 2.47], ["Ti", 3.81, -0.02, 0.08], ["Ti", -0.03, 3.82, -0.08], ["Ti", 0.0, -3.83, -0.07], ["Ti", -3.83, 0.02, 0.08], ["O", 1.83, 1.94, -2.81], ["O", -1.96, -1.85, 2.82]]}}}, "notes": {"on all the methods": ["Charges from +3 to −3 were calculated, in a supercell of 72 atoms whose images lie 9.6 Å apart. There, at one mean-value k-point, away from Γ, VASP relaxed 27 defect structures with PBEsol, and then, with r²SCAN, the best at each charge that the defect held. A relaxation stops, often at its first step in the second functional, once it is predicted to gain under 4 meV more in the first or 8 meV in the second (16 after its first step), and that gain is counted. One that runs out of steps may have up to 50 meV left. The size correction (after Kumagai and Oba) uses a static permittivity of 27 to 58 by axis.", "At a charge of +1 at least one starting structure didn't settle, or moved atoms too far out for this cell, and is left out.", "This K has no valence electron left to give once the defect's charge is −3, so at −1 and +3 the further holes are on the host's atoms.", "Only the nearest neighbours are listed, so longer bonds may be left out.", "Every value leaves out spin–orbit coupling, which in r²SCAN hardly changes the host's gap.", "The host was relaxed with its symmetry kept. On a coarser k-mesh that both codes took, VASP's gap with the supercell's PAW files differs from our DFT code's in HSE06 by −0.082 eV (−2.3%), and in DD-RSH-CAM by −0.095 eV (−2.1%). The conduction-band bottom is set by our DFT code's gap, so depths below it from VASP's cells would change by as much against VASP's own.", "DD-RSH-CAM's share of exact exchange comes from the electronic permittivity in r²SCAN, and wasn't made self-consistent. Fitted to the screening in the random-phase approximation on r²SCAN's bands, its inverse range is 1.39 Å⁻¹.", "The search can miss a lower structure. In the quickest 59 settled defects of a random sample, twelve further random starting structures at each charge that they held lowered the least energy at some Fermi level by over 0.1 eV in 8, in r²SCAN's first supercell, and by up to 1.3 eV (26% of that gap). This record's search had no such random structures.", "To scale any error here, 0.1 eV is 2.8% of this crystal's gap in HSE06. The tests and other runs of ours that the methods' notes cite mostly used earlier builds of the programs."], "on r²SCAN": ["The band edges are HSE06's, by our DFT code, 3.6 eV apart, with the top placed by VASP. Aligned by the mean electrostatic potential, HSE06's valence-band top lies 0.63 eV below r²SCAN's, and its conduction-band bottom 0.49 eV above r²SCAN's, whose gap is 2.51 eV with the supercell's settings. Unless it is said below, a deep level stays put while those edges move, so its depth changes by that edge's shift.", "The defect's levels aren't settled, since at a charge of +1 a rearrangement reached the far half of the cell. Started from the same rearrangement, the perfect supercell gains nothing that matters in PBEsol, so the rearrangement is the defect's own, and reaches too far for this cell.", "The study goes on without counting those runs of the defect, so none of the numbers below is settled. As the Fermi level rises through the gap, the defect's charge goes from +3 to +2, then −1, then −3. (+3/+2) lies 0.86 eV above the valence-band top and 2.77 eV below the conduction-band bottom. (+2/−1) isn't settled: at a charge of 0, its hole might trap itself in so polar a crystal, and no distortion that would trap it was calculated. Whatever that state's energy, the charges +1 and −1 cross 0.81 eV above the valence-band top and 2.82 eV below the conduction-band bottom, so the acceptor level is at least that deep. The charge of +2 may not be stable at all, since the state at a charge of 0 may lie lower. (−1/−3) lies 1.82 eV above the valence-band top and 1.81 eV below the conduction-band bottom. It takes more than one electron at once (negative U), and there the charge −2 lies 0.53 eV higher with its hole self-trapped (and its self-interaction taken out).", "At a charge of −3, it has 6 O at 2.21 to 2.43 Å, where Ti had 6 O at 1.93 to 1.99 Å. At a charge of −1, it has 5 O at 2.35 to 2.56 Å, where Ti had 6 O at 1.93 to 1.99 Å (of which 1 O is now 3.03 Å away), and lies 1.1 Å off the site, and one O atom has moved 1.5 Å away from the defect's site, and two O have formed a bond of 1.46 Å. At a charge of +2, with one unpaired electron and 87% of the atoms' spin on two O, it has 8 O at 2.48 to 3.01 Å, where Ti had 6 O at 1.93 to 1.99 Å (of which 1 O is now 3.04 Å away), and lies 1.4 Å off the site, and 2 O atoms have moved 1.2 to 1.4 Å off their sites, and two O have formed a bond of 1.32 Å. At a charge of +3, it has 8 O at 2.50 to 3.02 Å and 1 Ti at 3.04 Å, where Ti had 6 O at 1.93 to 1.99 Å and 1 Ti at 3.05 Å, and lies 1.4 Å off the site, and 2 O atoms have moved 1.3 to 1.4 Å off their sites, and two O have formed a bond of 1.37 Å.", "Formation energy, not settled: 6.49 eV with the Fermi level in mid-gap (3.16 eV at the valence-band top and 1.06 eV at the conduction-band bottom), under the conditions of growth that favour the defect most, with chemical potentials, counted from the elements at 0 K, of −3.10 eV for K and −7.80 eV for Ti, in equilibrium with O₂ gas at 1000 K and 1 bar and solid K₂Ti₆O₁₃ from the Materials Project.", "At a charge of +3 the defect can capture an electron from the conduction-band bottom, which frees 2.77 eV. Its luminescence isn't settled, since its levels aren't, so these numbers are only for information. The atoms then move, by 4.1 amu^½ Å in mass-weighted distance, and give 2.54 eV to phonons, so the emission peaks at 0.23 eV. Of that relaxation, 0.21 eV is the correction for the cell's size, mostly for the ions' polarisation beyond it. The motion and its forces are only those within the cell. By the forces that set off that motion, the phonons' mean energy is 48 meV, and so the Huang–Rhys factor is 52. That makes the band 0.83 eV wide at half its height in the cold, and 0.96 eV at 300 K. The two states' parabolas cross 0.01 eV up, which is the classical barrier to capture without light. Any error in HSE06's gap passes into these energies.", "These further numbers aren't settled. A state at a charge of 0 isn't counted, since this method can't put a further, loosely held hole on the same footing as the trapped first one. Another state at a charge of +1 isn't counted, since a rearrangement reached the far half of the cell. If they are counted, then by r²SCAN's own states, at +3, +2, +1, 0, −1 and −3, without the trapped one, the metastable (0/−1) lies 1.30 eV above the valence-band top, (+2/−1) lies 1.43 eV above the valence-band top and the uncounted state at a charge of +1 misses being stable by 1.23 eV.", "The chemical potentials rest on energies at 0 K in r²SCAN, by our DFT code, of the elements, the host and any competing phases, each relaxed within its symmetry and searched for lower magnetic states in small cells. Those phases were picked from lists of known and predicted crystals by earlier calculations and learned potentials' estimates, so one may have been missed. Unmeasured cells that seem to be only the host with a little of the guest weren't counted."], "on HSE06": ["The defect's levels aren't settled, since at a charge of +1 a rearrangement reached the far half of the cell. Started from the same rearrangement, the perfect supercell gains nothing that matters in PBEsol, so the rearrangement is the defect's own, and reaches too far for this cell. The study goes on without counting those runs of the defect, so none of the numbers below is settled.", "Our DFT code then relaxed the perfect cell and nine of the defect's structures in HSE06, on the same lattice. The perfect cell's atoms moved by up to 0.01 Å, which gained 0.06 eV, and the defect's structures were given the same moves beforehand. The valence-band top and the gap of 3.67 eV are HSE06's by our DFT code for the crystal's own cell, whose atoms were relaxed likewise, but on a k-mesh and with its symmetry kept. That widened the gap by 0.04 eV.", "At each structure's end our DFT code searched for a lower electronic state, with the net spin free. The atoms were held in that search, so it can miss a state that is lower only once they have moved. For the states that count it found none more than 0.03 eV lower.", "At a charge of +2 the defect was also relaxed from the structure and spin that it has in DD-RSH-CAM, which gave no clearly lower state that it holds tightly.", "As the Fermi level rises through the gap, the defect's charge goes from +3 to +2, then −1, then −3. (+3/+2) lies 0.96 eV above the valence-band top and 2.71 eV below the conduction-band bottom. (+2/−1) lies 1.59 eV above the valence-band top and 2.08 eV below the conduction-band bottom. It takes more than one electron at once (negative U), and there the charge +1 lies 1.56 eV higher and 0 lies 0.14 eV higher. (−1/−3) lies 1.93 eV above the valence-band top and 1.74 eV below the conduction-band bottom. It takes more than one electron at once (negative U), and there the charge −2 lies 0.55 eV higher.", "Counting from the valence-band top, the study from r²SCAN's energies, in HSE06's gap of 3.63 eV on r²SCAN's structure, has (+3/+2) at 0.86 eV; (+2/−1) unsettled at 1.43 eV; (−1/−3) at 1.82 eV.", "At a charge of −3, it has 6 O at 2.23 to 2.43 Å, where Ti had 6 O at 1.94 to 1.97 Å. At a charge of −1, it has 5 O at 2.35 to 2.55 Å, where Ti had 6 O at 1.94 to 1.97 Å (of which 1 O is now 3.02 Å away), and lies 1.1 Å off the site, and one O atom has moved 1.5 Å away from the defect's site, and two O have formed a bond of 1.42 Å. At a charge of +2, with one unpaired electron and 90% of the atoms' spin on two O, it has 7 O at 2.48 to 2.99 Å, where Ti had 6 O at 1.94 to 1.97 Å (of which 1 O is now 3.06 Å away), and lies 1.4 Å off the site, and 2 O atoms have moved 1.3 to 1.4 Å off their sites, and two O have formed a bond of 1.29 Å. At a charge of +3, it has 8 O at 2.49 to 3.02 Å and 1 Ti at 3.03 Å, where Ti had 6 O at 1.94 to 1.97 Å and 1 Ti at 3.05 Å, and lies 1.3 Å off the site, and 2 O atoms have moved 1.3 to 1.4 Å off their sites, and two O have formed a bond of 1.34 Å.", "The defect's own relaxation in HSE06 gained 0.24 eV at +3, 0.15 eV at +2, 0.19 eV at +1, 0.12 eV at 0, 0.10 eV at −1, 0.16 eV at −2 and 0.07 eV at −3.", "At a charge of 0 the defect can capture an electron from the conduction-band bottom, which frees 2.22 eV. Its luminescence isn't settled, since its levels aren't, so these numbers are only for information. The atoms then move, by 2.4 amu^½ Å in mass-weighted distance, and give 1.39 eV to phonons, so the emission peaks at 0.83 eV. Of that relaxation, 0.27 eV is the correction for the cell's size, mostly for the ions' polarisation beyond it. The motion and its forces are only those within the cell. By the forces that set off that motion, the phonons' mean energy is 96 meV, and so the Huang–Rhys factor is 14. That makes the band 0.86 eV wide at half its height in the cold, and 0.88 eV at 300 K. The two states' parabolas cross 0.13 eV up, which is the classical barrier to capture without light. Any error in HSE06's gap passes into these energies. This capture is at the level (0/−1), 1.45 eV above the valence-band top and 2.22 eV below the conduction-band bottom. That isn't among the levels above, since the state at a charge of 0 misses being stable by 0.14 eV where it comes nearest. In that state, with one unpaired electron and 90% of the atoms' spin on two O, it has 5 O at 2.36 to 2.58 Å, where Ti had 6 O at 1.94 to 1.97 Å (of which 1 O is now 3.09 Å away), and lies 1.1 Å off the site, and one O atom has moved 1.6 Å away from the defect's site, and two O have formed a bond of 1.29 Å.", "These further numbers aren't settled. Another state at a charge of +1 isn't counted, since a rearrangement reached the far half of the cell before the hybrid's own relaxation. If it is counted, then by HSE06's own states, at +3, +2, +1, 0, −1, −2 and −3, the uncounted state at a charge of +1 misses being stable by 1.22 eV."], "on DD-RSH-CAM": ["The defect's levels aren't settled, since at a charge of +1 a rearrangement reached the far half of the cell. Started from the same rearrangement, the perfect supercell gains nothing that matters in PBEsol, so the rearrangement is the defect's own, and reaches too far for this cell. The study goes on without counting those runs of the defect, so none of the numbers below is settled.", "Our DFT code then relaxed the perfect cell and nine of the defect's structures in DD-RSH-CAM, on the same lattice. The perfect cell's atoms moved by up to 0.02 Å, which gained 0.19 eV, and the defect's structures were given the same moves beforehand. The valence-band top and the gap of 4.66 eV are DD-RSH-CAM's by our DFT code for the crystal's own cell, whose atoms were relaxed likewise, but on a k-mesh and with its symmetry kept. That widened the gap by 0.09 eV. DD-RSH-CAM's share of exact exchange falls from 100% at short range to 17% at long range, which is the inverse of the crystal's electronic permittivity, and is half way between at 0.3 Å. Where a band edge is made of d levels whose shell isn't full, DD-RSH-CAM's gap can be far too wide: by 1 to 3 eV in the monoxides from MnO to NiO (Liu et al., 2020, J. Phys.: Condens. Matter 32, 015502). In our tests it is 0.7 eV too wide in TiO₂, whose shell is empty, and in LiCoO₂, whose cobalt has no moment, it is 6.5 eV where HSE06 gives 4.2.", "At each structure's end our DFT code searched for a lower electronic state, with the net spin free. The atoms were held in that search, so it can miss a state that is lower only once they have moved. For the states that count it found none more than 0.03 eV lower.", "At a charge of +2 the defect was also relaxed from the structure and spin that it has in HSE06, which gave no clearly lower state that it holds tightly.", "It takes more than one electron at once (negative U), and there the charge +1 lies 1.03 eV higher and 0 lies 0.20 eV higher. (−1/−3) lies 2.44 eV above the valence-band top and 2.22 eV below the conduction-band bottom. It takes more than one electron at once (negative U), and there the charge −2 lies 0.34 eV higher.", "Counting from the valence-band top, the study from r²SCAN's energies, in HSE06's gap of 3.6 eV, has (+3/+2) at 0.86 eV; (+2/−1) unsettled at 1.43 eV; (−1/−3) at 1.82 eV. That puts (+3/+2) 2.77 eV and (−1/−3) 1.81 eV below HSE06's conduction-band bottom.", "At a charge of −3, it has 6 O at 2.24 to 2.41 Å, where Ti had 6 O at 1.94 to 1.96 Å. At a charge of −1, it has 5 O at 2.34 to 2.52 Å, where Ti had 6 O at 1.94 to 1.96 Å (of which 1 O is now 2.96 Å away), and lies 1.0 Å off the site, and one O atom has moved 1.4 Å away from the defect's site, and two O have formed a bond of 1.41 Å. At a charge of +2, with one unpaired electron and 93% of the atoms' spin on two O, it has 7 O at 2.46 to 2.90 Å and 1 Ti at 2.98 Å, where Ti had 6 O at 1.94 to 1.96 Å and 1 Ti at 3.05 Å (of which 2 O are now 3.06 to 3.20 Å away), and lies 1.5 Å off the site, and 2 O atoms have moved 1.4 to 1.5 Å off their sites, and two O have formed a bond of 1.28 Å. At a charge of +3, it has 7 O at 2.47 to 3.01 Å and 1 Ti at 3.01 Å, where Ti had 6 O at 1.94 to 1.96 Å and 1 Ti at 3.05 Å, and lies 1.2 Å off the site, and 2 O atoms have moved 1.3 to 1.4 Å off their sites, and two O have formed a bond of 1.35 Å.", "The defect's own relaxation in DD-RSH-CAM gained 0.55 eV at +3, 0.50 eV at +2, 1.06 eV at +1, 0.28 eV at 0, 0.24 eV at −1, 0.38 eV at −2 and 0.13 eV at −3.", "At a charge of −2 the defect can capture an electron from the conduction-band bottom, which frees 2.56 eV. Its luminescence isn't settled, since its levels aren't, so these numbers are only for information. The atoms then move, by 5.8 amu^½ Å in mass-weighted distance, and give 2.12 eV to phonons, so the emission peaks at 0.44 eV. Of that relaxation, 0.38 eV is the correction for the cell's size, mostly for the ions' polarisation beyond it. The motion and its forces are only those within the cell. By the forces that set off that motion, the phonons' mean energy is 61 meV, and so the Huang–Rhys factor is 35. That makes the band 0.84 eV wide at half its height in the cold, and 0.93 eV at 300 K. The two states' parabolas cross 0.02 eV up, which is the classical barrier to capture without light. Any error in DD-RSH-CAM's gap passes into these energies. This capture is at the level (−2/−3), 2.10 eV above the valence-band top and 2.56 eV below the conduction-band bottom. That isn't among the levels above, since the state at a charge of −2 misses being stable by 0.34 eV where it comes nearest. In that state, with one unpaired electron and 74% of the atoms' spin on one O, it has 6 O at 2.28 to 2.48 Å, where Ti had 6 O at 1.94 to 1.96 Å, and lies 0.5 Å off the site, and 2 O atoms have moved 0.8 to 0.9 Å away from the defect's site.", "These further numbers aren't settled. Another state at a charge of +1 isn't counted, since a rearrangement reached the far half of the cell before the hybrid's own relaxation. If it is counted, then by DD-RSH-CAM's own states, at +3, +2, +1, 0, −1, −2 and −3, the uncounted state at a charge of +1 misses being stable by 1.36 eV."]}, "run_times": ["HSE06 single point, with a search for lower states, in our DFT code, 2 runs (72 atoms): 177 to 349 s each on 8 vCPUs (AMD EPYC, Intel Xeon).", "HSE06 relaxation, with a search for lower states, in our DFT code (72 atoms): 170 s on 8 vCPUs (AMD EPYC).", "HSE06 band edges of the host in our DFT code (6 atoms): 8 s on 16 vCPUs (AMD EPYC).", "HSE06 relaxation of the host's own cell in our DFT code (6 atoms): 70 s on 8 vCPUs (Intel Xeon).", "HSE06 band edges of the host in our DFT code (6 atoms): 18 s on 8 vCPUs (AMD EPYC).", "HSE06 relaxation, with a search for lower states, in our DFT code, 9 runs (72 atoms): 15 to 32 s each on one H200.", "DD-RSH-CAM single point, with a search for lower states, in our DFT code, 2 runs (72 atoms): 259 to 396 s each on 8 vCPUs (AMD EPYC, Intel Xeon).", "DD-RSH-CAM relaxation, with a search for lower states, in our DFT code (72 atoms): 197 s on 8 vCPUs (AMD EPYC).", "DD-RSH-CAM band edges of the host in our DFT code (6 atoms): 13 s on 16 vCPUs (AMD EPYC).", "DD-RSH-CAM relaxation of the host's own cell in our DFT code (6 atoms): 35 s on 8 vCPUs (AMD EPYC).", "DD-RSH-CAM band edges of the host in our DFT code (6 atoms): 32 s on 8 vCPUs (AMD EPYC).", "DD-RSH-CAM relaxation, with a search for lower states, in our DFT code, 10 runs (72 atoms): 21 to 75 s each on one H200."]}